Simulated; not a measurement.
{"formula": "La2CoPN", "space_group": "P2_1/m", "property": "orbital make-up of the electronic states", "method": {"name": "r²SCAN, with Löwdin's projections of the states", "program": "our DFT code", "known_error": "In our tests on 61 crystals, our DFT code and VASP agreed within 0.05 eV on a centre and 1 point on a share nine times in ten, but another choice of orbitals often changes a share by 10 to 60% of itself, and typically moves a centre by 0.1 eV, or by 0.3 for an early metal's d and 0.7 for a metal's p."}, "notes": ["Our DFT code projects the states on free atoms' orbitals, made orthogonal by Löwdin's method, and our own script averages over energy, so counts and shares are approximate.", "A shell's centre is the mean energy of the middle 80% of its filled states, over all its element's atoms, and its marks are the means around their 10% and 90% points. Its count includes its share of the bonds, so a formally empty shell has one too.", "What a shell has below the lowest energy that is counted, as in the 2s bands of N, O and F, is left out, so its count can be short.", "Energies are from the Fermi level, and states are counted down to −12 eV. A shell may have gaps between its marks, so its centre is a mean and needn't be a level. Weight in a distant band can pull a mark far out, and the centre too.", "Densities of states are of both spins, and are converged to about 5%, except beside narrow peaks and in dips. Those at the Fermi level are averaged over about 0.1 eV, so beside a steep edge they take in its tail.", "The rest of the states lies in shells that aren't named, such as most elements' outer s, or in no orbital, as between the atoms. Most metals' empty p shells aren't projected on, so their neighbours' counts and shares take in part of that weight.", "The d shell of La is wide enough to take in part of the neighbours' states, so its weight in the filled states and at the Fermi level can be too high.", "The f shell of La is empty in the free atom, so its count is mixed in from other states, and its weight in the filled states and at the Fermi level depends much on the projection.", "The remaining notes are on the crystal's structure and ground state.", "r²SCAN can give a metal moments that are too large, or that the real one lacks, and can choose the wrong order.", "r²SCAN puts the magnetic metals Cr, Fe and Co too low in energy beside many of their compounds, so this crystal's energy above the hull may be too high."], "structure": {"cell": {"a": 6.329, "b": 3.947, "c": 8.3, "beta": 108.77}, "sites": [["La", "2e", 0.2133, 0.25, 0.3911], ["La", "2e", 0.2239, 0.25, 0.9637], ["Co", "2e", 0.5173, 0.25, 0.7447], ["P", "2e", 0.674, 0.25, 0.3004], ["N", "2e", 0.8287, 0.25, 0.8295]], "relaxed_in": "r²SCAN", "starting_structure": "a calculated one from the Alexandria database"}, "values": {"filled_shells": {"La 5d": {"electrons_per_atom": 1.9, "centre_eV": -2.57, "lower_mark_eV": -5.9, "upper_mark_eV": -0.5}, "La 4f": {"electrons_per_atom": 0.2, "centre_eV": -2.04, "lower_mark_eV": -4.3, "upper_mark_eV": -0.3}, "Co 3d": {"electrons_per_atom": 7.8, "centre_eV": -1.97, "lower_mark_eV": -4.1, "upper_mark_eV": -0.5}, "P 3p": {"electrons_per_atom": 3.8, "centre_eV": -3.16, "lower_mark_eV": -4.6, "upper_mark_eV": -1.1}, "N 2p": {"electrons_per_atom": 4.0, "centre_eV": -3.46, "lower_mark_eV": -4.5, "upper_mark_eV": -1.4}}, "states_at_the_fermi_level_per_eV_per_atom": 0.37, "mean_states_per_eV_per_atom_in_ranges_from_the_fermi_level": {"−1.5 to 0 eV": 0.81, "−0.3 to 0 eV": 0.46, "0 to 0.3 eV": 0.4, "0 to 1.5 eV": 0.51}, "shares_at_the_fermi_level_percent": {"Co 3d": 44, "La 5d": 32, "P 3p": 9, "La 4f": 5, "N 2p": 4, "the rest": 6}, "states_at_the_fermi_level_per_eV_per_atom_of_its_element": {"La 5d": 0.29, "La 4f": 0.044, "Co 3d": 0.81, "P 3p": 0.17, "N 2p": 0.082}}, "ground_state": {"method": "r²SCAN", "program": "our DFT code", "energy_above_hull_meV_per_atom": 140, "magnetic_order": "antiferromagnetic"}, "notes_on_the_results": {"notes": ["Within 1.5 eV of the Fermi level the density of states, per eV and atom and averaged over about 0.1 eV, is highest (1.03) at −1.25 eV. It stays above half of that from −2.33 to −0.18 eV, which reaches beyond those 1.5 eV. Within 1.5 eV of the Fermi level it is lowest (0.37) at +1.15 eV."]}, "run_times": {"this_property": ["Our DFT code, r²SCAN single point with density of states (20 atoms, 135 k-points, 918-point k-mesh for the density of states, spin-polarised): 2.7 min on 16 vCPUs (AMD EPYC)."]}}